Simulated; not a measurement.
{"formula": "Cs2KCeF6", "space_group": "Fm-3m", "property": "magnetic ordering temperature, exchange couplings and magnons", "method": {"name": "r²SCAN+U (U = 1 eV on Ce) fit to collinear orders' energies, with a classical Monte Carlo", "program": "The DFT code and UppASD 6.0.2", "known_error": "Our tests had too few crystals with such spins to give its error."}, "notes": ["These values belong to the calculated collinear order, which may well not be the real one, and another order would have others.", "The couplings are from the energies of collinear orders, with the relaxed crystal held. 8 runs were made, in cells of up to 40 atoms. The k-meshes have 12 to 36 points.", "The remaining notes are on the crystal's structure and ground state.", "In our tests on UO₂, CeO₂ and CeF₃, the gap in r²SCAN+U was about 1 to 3 eV too narrow (against the measured gaps in Chen and Kaltsoyannis, J. Phys. Chem. C 126, 11426, 2022; Lukens et al., Chemical Science, 2023; and Itoh et al., Journal of Luminescence, 2009).", "r²SCAN+U can choose the wrong magnetic order, or give one to a crystal that really has none."], "caution": "Some of these results are doubtful; see the notes after them.", "values": {"curie_temperature_K": null}, "structure": {"cell": {"a": 9.658}, "sites": [["Cs", "8c", 0.25, 0.25, 0.25], ["K", "4a", 0, 0, 0], ["Ce", "4b", 0.5, 0.5, 0.5], ["F", "24e", 0.2633, 0, 0]], "relaxed_in": "r²SCAN+U (U = 1 eV on Ce)", "starting_structure": "a calculated one from the Materials Project"}, "ground_state": {"method": "r²SCAN+U", "program": "dft", "energy_above_hull_meV_per_atom": 12, "magnetic_order": "ferromagnetic", "kind_of_order_is_decided_in_this_method": false}, "notes_on_the_results": {"notes": ["The fit is too poor for any of the figures below to be given as a value. Such a misfit comes from couplings of more than two spins, from orbitals that are filled differently in different orders, or from longer couplings than could be fitted.", "They are fitted to E = −Σ J e·e over pairs of unit vectors, so a positive J favours parallel spins. There is 1 coupling, out to 6.8 Å, which takes in those of longer bonds. The fit misses the energies by 0.00 meV per spin, where those energies span 0.00 meV per spin. The spins are Ce 1.0 μB, by the orders' net moments. Spin–orbit coupling is left out, and the functional describes the f moments of Ce badly, so what follows may be far from the truth.", "No coupling reaches 0.01 meV, so its spins are as good as free, and there are no values.", "The remaining notes are on the crystal's structure and ground state.", "Another structure of this formula, one from Alexandria in space group P-1, lies 10 meV per atom below the crystal.", "The magnetic order is undecided, since the lowest states are too close to rank with confidence."]}, "run_times": {"this_property": ["r²SCAN+U single point, 4 runs (20 atoms, spin-polarised): from 31 s (25 k-points) to 86 s (36 k-points) on 4 vCPUs (Intel Xeon), summing to 3.2 min.", "r²SCAN+U single point, 4 runs (40 atoms, spin-polarised): from 21 s to 44 s (both of those: 16 k-points) on 16 vCPUs, summing to 2.3 min.", "Together these used 49 vCPU-minutes."]}}